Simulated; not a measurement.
{"formula": "Y3Al5O12", "space_group": "Ia-3d", "property": "each d shell's own U and V, and the gap and moments with them", "method": {"name": "linear response for U and V in r²SCAN, starting from the crystal as relaxed in r²SCAN", "program": "dft", "settings": {"element": "Y"}, "run_in": "r²SCAN+U+V", "as_run": ["The DFT code calculated U and V by linear response in r²SCAN, without spin and with no atom moved, and repeated that until they were self-consistent."], "by_quantity": ["band gap: r²SCAN with its own U and V"], "in_general": "U, the repulsion within a d shell, and V, that with the ligands' p shells, come from their occupations' response to shifted levels, self-consistently in r²SCAN, on the ground state's structure and magnetic order. A U belongs to its functional and orbitals, here the 2+ ions'. Gaps missed measured ones by 0.4 eV on average in chlorides, bromides and chalcogenides, and 1 in oxides. MnF₂'s is over 3 eV too narrow. The DFT code calculates the states, their responses and each U and V. Our own scripts take means, gaps and orbitals' shares from its outputs, and the middle of any V that it gives only as a range.", "caveats": ["U and V are calculated, but the orbitals on which they act were chosen here partly for giving gaps nearer to some measured ones, perhaps including this crystal's."]}, "notes": ["The DFT code calculated U and V by linear response in r²SCAN, without spin and with no atom moved, and repeated that until they were self-consistent."], "structure": {"cell": {"a": 12.01}, "sites": [["Y", "24c", 0.125, 0, 0.25], ["Al", "16a", 0, 0, 0], ["Al", "24d", 0.375, 0, 0.25], ["O", "96h", 0.0307, 0.0504, 0.6489]], "relaxed_in": "r²SCAN", "starting_structure": "a measured one from the Crystallography Open Database"}, "values": {"mean_U_by_linear_response_in_r²SCAN_in_eV": 2.61, "mean_V_to_the_ligands_by_linear_response_in_r²SCAN_in_eV": 0.59, "band_gap_by_r²SCAN+U+V_in_eV": 5.95, "band_gap_by_r²SCAN+U_with_its_own_U_and_no_V_in_eV": 5.81, "largest_moment_of_an_atom_by_r²SCAN+U+V_in_μB": 0}, "notes_on_the_results": {"notes": ["U: Y 2.61 eV. V: Y–O 0.59 eV at 2.31 to 2.44 Å.", "Raising the d levels of one Y atom drives electrons out of its shell at 0.155 per eV with the potential held, and at 0.112 once the other electrons have responded. U is roughly the difference of those two rates' reciprocals.", "Occupations of the natural d orbitals, out of 1: Y, 1.16 electrons, 0.17, 0.14 × 2, 0.08, 0.06 of each spin.", "Band gap: U and V give 5.95 eV, the same U alone gives 5.81 eV, and plain r²SCAN gives 5.10 eV.", "Within 0.3 eV of the k-mesh's band edges, the valence band is 95% O p, and the conduction band 57% Y d, 4% O p and 39% other orbitals. Here d is counted on the 2+ ions' orbitals, and the other orbitals are all the rest, such as s bands and the other cations' empty shells."]}, "run_times": {"this_calculation": ["r²SCAN+U+V self-consistent Hubbard parameters by DFPT with ground states and bands (80 atoms, 2×2×2 k-mesh, 1×1×1 q-mesh): 6.9 min on 32 vCPUs (AMD EPYC)."]}}